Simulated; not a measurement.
{"film": "amorphous In–Ga–Zn oxide (In:Ga:Zn = 1:3:2)", "atoms_in_a_cell": {"In": 12, "Ga": 36, "Zn": 24, "O": 96}, "method": "Plane-wave PAW calculations in our DFT code, on periodic amorphous cells of about 72 metal atoms, which a learned potential quenched and r²SCAN relaxed. The other methods are single points there, and the nuclei are at rest. DD-PBE0 has 1/ε∞ of exact exchange, and HISS is a double range-separated hybrid. DD-RSH-CAM has Thomas and Fermi's range here, counting the d shells, which isn't fitted to ε(q) as the published method's is. In the gaps that share is 0.294 and that range 1.29 Å⁻¹, while for ε∞ DD-PBE0's share is 1.11 over r²SCAN's ε∞ of the cell. The structures are from the one k-point (¼, ¼, ¼), and the levels and masses from a 2×2×2 mesh that includes Γ. Permittivities are by perturbation theory, with the field on a shifted 2×2×2 mesh. The middle of the smooth cutoff is at 540 eV, or 510 in the hybrids and 570 in TASK, and the ageing's trials were at 330.", "film's_making": "The film is modelled by 8 cubic, periodic and stoichiometric cells of 168 atoms, with no surface and no hydrogen of their own. A learned potential cooled each from a melt, at 10 K/ps from 1,900 to 700 K, at no pressure. r²SCAN relaxed the cells to zero pressure, though a cube keeps a shear stress of about 1 GPa, and aged them: it put a vacancy (neutral, and +2) or a proton at each O, or a hydride beside each metal atom, relaxed, undid that and relaxed again, and kept any form that was over 0.04 eV lower with no O–O or metal–metal bond. A wider search can still find lower ones. A sputtered or ALD film isn't made so, and its structure may differ.", "definitions": "The gap is from the highest filled level to the lowest empty one. The former is a localised tail state, so it isn't a Tauc gap. An edge's zero is the electrostatic potential within 0.5 Å of the O nuclei, less the free atom's, as a mean. It depends on the PAW datasets, so only changes between films in one method mean anything. Those aren't band offsets, since the zero moves with O's neighbours, as a core level does. The mass is the mean of three at the conduction band's minimum, with no carriers. The ions' part is harmonic and at fixed strain, and one soft mode can raise it greatly, so a film's is its cells' median. A metal atom is bonded to each O within 2.65 Å for In, 2.4 for Ga and 2.5 for Zn. The number of atoms that a state is spread over is the inverse of the sum of their shares' squares. Bragg strength is the mean of the three largest |⟨exp(ik·r)⟩|², and crystal-like atoms are counted by Steinhardt's q₆, each for the more ordered of the cations and the anions. A cell that passed 0.35 or 25% was dropped.", "known_errors": "In one cell of InGaZnO₄, Γ alone gave gaps within 0.05 eV (1.1%) of this mesh's in r²SCAN, TASK, HSE06, PBE0, DD-RSH-CAM and G₀W₀, and finer meshes raised r²SCAN's ε∞ by 0.4%. G₀W₀'s gap there, at Γ, was 21% wider from HSE06 than from r²SCAN. Before any ageing, eight cells of InGaZnO₄ that were three times as large had mean gaps at Γ 11 ± 4% narrower in r²SCAN and 7 ± 2% in HSE06 than eight of this size (with standard errors). So the gap isn't converged in size, probably since a larger cell holds a deeper tail state. In r²SCAN those cells were 1.3 ± 0.8% denser, and their mean bonds 0.1 to 0.2% longer. For ten cells drawn at random across the films, r²SCAN in VASP (at 600 eV, with its own PAW datasets) gave gaps at Γ 1.2 to 2.7% narrower than our DFT code's, and pressures of 0.8 to 1.1 GPa, which our DFT code's stiffnesses turn into 0.8 to 1.2% more volume. With harder datasets, at 750 eV and Γ alone, one of them had −0.6 GPa.", "lab_check": "Against measured films, r²SCAN's densities of InGaZnO₄, In₂O₃ and Ga₂O₃ were 2.3% off and the peaks of six bond lengths 0.9% (root mean squares), within our bars of 5 and 2%. Ten measured gaps, of eight compositions from In:Ga:Zn 1:0:1 to Ga₂O₃, were compared with the nearest of ours. On average HSE06's were 21% too narrow, which misses our bar of 15%, r²SCAN's 56%, TASK's 25% and those of G₀W₀ on r²SCAN 6%, while HISS's were 8% too wide, DD-PBE0's 9% and DD-RSH-CAM's 34%. A measured gap is an extrapolated onset, which leaves out the tail states that set these. HSE06's changes with composition were off by 18% of the measured changes (0.14 eV), within our bar of 50%. With no bar set, for InGaZnO₄ and Ga₂O₃ the root of DD-PBE0's ε∞ was 3 to 5% under the refractive index at 620 to 980 nm, and that ε∞ with the ions' part was 1 and 10% over the static permittivity. The masses and edges weren't checked.", "cell": 7, "structure_in_r²SCAN": {"cube's_side_Å": 12.9295, "positions_Å": ["In 3.607 9.945 4.962", "In 11.288 6.158 1.330", "In 3.186 2.258 10.125", "In 4.979 11.668 2.510", "In 1.344 2.599 6.771", "In 9.059 5.703 11.345", "In 11.846 10.489 8.416", "In 8.416 3.351 0.882", "In 12.281 6.800 7.616", "In 9.067 8.892 11.751", "In 12.668 0.874 10.236", "In 5.802 4.581 5.230", "Ga 9.386 1.527 4.070", "Ga 1.048 7.809 0.076", "Ga 8.897 11.721 2.493", "Ga 7.220 6.517 1.165", "Ga 12.056 7.602 10.479", "Ga 3.646 5.369 9.979", "Ga 1.557 11.942 6.910", "Ga 3.605 11.688 12.813", "Ga 6.863 1.032 2.086", "Ga 9.085 8.328 3.116", "Ga 1.862 12.523 4.021", "Ga 9.527 12.413 10.032", "Ga 11.138 3.535 11.800", "Ga 9.438 11.773 5.867", "Ga 1.462 5.809 5.556", "Ga 5.706 9.201 12.796", "Ga 6.164 1.410 11.696", "Ga 7.015 12.069 7.785", "Ga 12.127 0.775 5.439", "Ga 9.282 4.997 3.685", "Ga 4.702 4.755 2.122", "Ga 3.302 8.391 10.601", "Ga 8.507 3.349 6.151", "Ga 9.996 8.861 6.123", "Ga 2.063 11.290 9.811", "Ga 4.037 6.615 0.068", "Ga 11.912 12.699 2.646", "Ga 5.062 12.151 10.170", "Ga 11.627 3.952 6.826", "Ga 0.404 4.299 9.797", "Ga 2.179 8.044 3.242", "Ga 3.890 1.965 0.639", "Ga 8.117 7.601 8.715", "Ga 11.008 9.769 1.433", "Ga 1.321 2.043 2.215", "Ga 1.332 10.623 1.716", "Zn 9.479 4.605 8.589", "Zn 7.999 6.889 5.615", "Zn 6.273 1.141 5.332", "Zn 6.374 5.207 8.442", "Zn 8.785 2.567 10.888", "Zn 5.863 4.293 12.044", "Zn 11.910 10.948 11.463", "Zn 3.925 4.000 7.325", "Zn 1.421 5.250 2.127", "Zn 6.409 2.066 8.531", "Zn 1.035 0.396 12.787", "Zn 0.410 9.035 5.775", "Zn 2.483 8.305 7.928", "Zn 7.508 11.746 12.625", "Zn 5.198 7.607 6.844", "Zn 4.027 0.513 7.713", "Zn 6.196 9.243 9.610", "Zn 4.095 2.008 3.827", "Zn 5.642 7.598 3.524", "Zn 9.931 1.209 7.863", "Zn 11.917 3.388 3.794", "Zn 10.411 0.395 12.834", "Zn 6.994 9.859 5.124", "Zn 11.479 6.496 4.604", "O 4.352 2.959 2.135", "O 4.614 2.523 11.914", "O 0.602 0.592 6.770", "O 10.779 8.003 2.108", "O 2.728 7.666 12.218", "O 4.959 9.036 11.083", "O 1.268 7.273 6.770", "O 8.108 1.681 5.455", "O 12.002 8.462 8.825", "O 1.596 9.368 4.391", "O 6.268 7.634 8.453", "O 5.907 0.534 7.166", "O 10.624 4.994 12.755", "O 2.387 4.346 6.138", "O 10.529 10.896 9.963", "O 12.138 12.860 12.058", "O 5.938 12.522 11.740", "O 2.749 12.110 8.293", "O 3.840 8.935 6.739", "O 5.188 5.629 3.620", "O 9.956 3.060 7.337", "O 8.107 5.811 9.314", "O 11.231 5.176 3.152", "O 5.456 10.708 4.258", "O 2.090 2.047 0.532", "O 7.382 9.862 12.583", "O 0.006 3.503 8.161", "O 10.730 5.471 7.455", "O 10.453 10.500 6.780", "O 4.803 4.156 9.160", "O 6.431 7.968 5.328", "O 1.534 6.404 3.794", "O 3.237 5.625 1.399", "O 12.783 6.039 9.685", "O 0.236 11.577 9.838", "O 2.229 4.159 10.095", "O 10.326 12.548 1.663", "O 3.939 8.418 3.459", "O 5.638 0.676 3.446", "O 0.285 0.623 1.720", "O 7.252 12.158 1.711", "O 8.127 8.981 9.893", "O 4.786 0.963 9.575", "O 0.029 8.574 11.730", "O 3.077 2.230 7.863", "O 0.615 3.615 2.711", "O 9.958 2.322 12.613", "O 12.443 2.675 5.627", "O 12.674 3.041 11.018", "O 3.280 7.022 9.339", "O 5.491 7.565 0.677", "O 8.511 12.847 8.529", "O 11.645 8.061 5.782", "O 10.673 9.959 12.596", "O 7.414 7.673 2.598", "O 9.489 6.787 4.298", "O 8.931 9.379 4.697", "O 1.507 8.767 1.620", "O 10.020 3.968 10.334", "O 12.599 5.330 5.755", "O 3.510 11.576 10.968", "O 2.277 9.464 9.548", "O 7.706 11.245 6.332", "O 1.728 0.903 10.745", "O 8.251 7.074 12.685", "O 10.302 7.343 10.907", "O 6.121 4.981 0.978", "O 7.201 3.541 7.544", "O 7.192 1.882 10.277", "O 7.855 4.912 5.208", "O 6.805 1.894 0.462", "O 0.518 10.464 7.072", "O 8.920 12.681 11.727", "O 4.257 0.171 0.945", "O 9.302 9.999 2.167", "O 8.611 5.106 1.980", "O 2.666 11.399 2.799", "O 1.781 11.450 0.117", "O 10.587 0.253 6.323", "O 4.674 10.462 0.769", "O 11.225 1.324 3.711", "O 8.970 7.708 7.109", "O 4.990 2.708 5.370", "O 9.853 3.449 4.577", "O 0.018 12.423 4.285", "O 2.294 1.369 3.702", "O 10.708 0.938 9.624", "O 7.766 4.101 11.929", "O 2.780 11.928 5.517", "O 5.971 11.122 8.975", "O 0.368 6.278 0.821", "O 5.120 5.587 6.874", "O 8.360 1.991 2.571", "O 9.115 12.450 4.151", "O 12.423 10.815 2.051", "O 4.533 5.568 11.573"], "greatest_shear_stress_from_being_held_cubic_GPa": 1.3}, "network_in_r²SCAN": {"percent_of_atoms_by_their_number_of_bonds": {"In": {"4": 17, "5": 58, "6": 25}, "Ga": {"4": 78, "5": 22}, "Zn": {"4": 88, "5": 12}, "O": {"2": 1, "3": 73, "4": 26}}, "bonds'_quartiles_Å": {"In–O": [2.08, 2.131, 2.219], "Ga–O": [1.837, 1.862, 1.886], "Zn–O": [1.944, 1.984, 2.036]}, "percent_of_linked_polyhedra_that_share": {"a corner": 87, "an edge": 13, "a face": 0}, "radius_of_a_cell's_widest_void_to_the_nuclei_Å": 2.6, "Bragg_strength": 0.14, "percent_of_crystal-like_atoms": 0, "mean_Bader_charges_e": {"In": 1.94, "Ga": 1.95, "Zn": 1.33, "O": -1.31}}, "edge_states_in_HSE06": {"highest_filled": {"atoms_that_it_is_spread_over": 8, "percent_on": {"In": 1, "Ga": 1, "Zn": 15, "O": 82}}, "lowest_empty": {"atoms_that_it_is_spread_over": 145, "percent_on": {"In": 14, "Ga": 19, "Zn": 16, "O": 51}}}, "warnings_on_these_values": ["permittivities: soft_polar_mode"], "values": {"gap, in eV": {"r²SCAN": 1.64, "TASK": 2.7, "HSE06": 2.83, "HISS": 3.75, "DD-PBE0": 3.98, "DD-RSH-CAM": 4.8, "G₀W₀ on r²SCAN": 3.45}, "valence edge against a reference at the O atoms, in eV": {"r²SCAN": -10.08, "TASK": -10.57, "HSE06": -10.95, "HISS": -11.96, "DD-PBE0": -11.69, "DD-RSH-CAM": -12.53}, "conduction edge against a reference at the O atoms, in eV": {"r²SCAN": -8.44, "TASK": -7.87, "HSE06": -8.12, "HISS": -8.21, "DD-PBE0": -7.71, "DD-RSH-CAM": -7.73}, "electron's effective mass, in m₀": {"r²SCAN": 0.265, "TASK": 0.325, "HSE06": 0.289}, "optical permittivity ε∞": {"r²SCAN": 3.73, "DD-PBE0": 3.34}, "ions' part of the static permittivity": {"r²SCAN": 8.4}, "density, in g/cm³": {"r²SCAN": 5.37}, "mean In–O bond, in Å": {"r²SCAN": 2.153}, "mean Ga–O bond, in Å": {"r²SCAN": 1.875}, "mean Zn–O bond, in Å": {"r²SCAN": 2.001}, "mean number of bonds of In": {"r²SCAN": 5.08}, "mean number of bonds of Ga": {"r²SCAN": 4.22}, "mean number of bonds of Zn": {"r²SCAN": 4.12}, "mean number of bonds of O": {"r²SCAN": 3.25}}, "ageing_in_r²SCAN": {"trials": 360, "of_which_lowered_the_cell": 0, "lower_forms_taken": 0, "each_cell's_fall_in_energy_eV": [0.0], "like_trials_afterwards_at_random_sites": 24, "falls_of_over_0.04_eV_in_those": []}, "note_on_the_runs": "A run of the ageing, or of its test, holds dozens to hundreds of relaxations, of which only the longest gives the steps and atoms below. A figure in a warning there is one run's.", "run_times": ["anneals by molecular dynamics, and relaxations with a learned potential, and not DFT, 7 runs (168 atoms): 122 to 1,070 s each on one shared H100.", "r²SCAN relaxation of the atoms and the volume, in our DFT code (168 atoms): 15 s on one H200.", "r²SCAN relaxations that age the cell, in our DFT code, 2 runs (167 to 169 atoms): 91 to 1,215 s each on one H200.", "permittivities by perturbation theory, in r²SCAN and then DD-PBE0, in our DFT code (168 atoms): 171 s on one H200.", "single points in r²SCAN, TASK, HSE06, HISS, DD-PBE0, DD-RSH-CAM, with the search for lower states, in our DFT code (168 atoms): 183 s on one H200.", "G₀W₀ on r²SCAN, in our DFT code (168 atoms): 45 s on one H200.", "effective masses by perturbation theory, in r²SCAN, TASK and HSE06, in our DFT code (168 atoms): 27 s on one H200.", "r²SCAN relaxations that test the cell's ageing, in our DFT code (167 atoms): 96 s on one H200."]}